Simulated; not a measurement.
{"formula": "YBiCr2O6", "space_group": "R3", "property": "magnetocrystalline anisotropy and orbital moments", "method": {"name": "r²SCAN with spin–orbit coupling, in the projected form, by second variation, without the spins' canting", "program": "dft", "known_error": "On insulators with first-row d³ or high-spin d⁵ ions in our tests, it missed the measured anisotropy by up to 0.35 meV per magnetic atom. On eight of those in the DFT code, second variation missed by up to 0.13 meV, which was half of that crystal's measured value, and gave the wrong sign for one with a tiny anisotropy. r²SCAN has no unique form for spins that can tilt. On 60 random magnets with small cells, in the DFT code but with older PAW data and coarser k-meshes, the spin–orbit part in its multicollinear form, which we trust less, differed from the projected form's by a median of 21%, and had the other sign for 6."}, "notes": ["With so heavy an element, second variation can be a third off a self-consistent result.", "The anisotropy is for 0 K, and includes the dipolar energy. We haven't tested the orbital moments against measurements.", "The remaining notes are on the crystal's structure and ground state.", "In our tests on oxides, the gap in r²SCAN with a U missed measured ones by 0.5 eV on average, and was about as often too wide as too narrow.", "With spin–orbit coupling a gap in r²SCAN+U is usually too narrow, so it needn't be nearer the real one than the gap without.", "r²SCAN+U can choose the wrong magnetic order, or give one to a crystal that really has none."], "caution": "Some of these results are doubtful; see the notes after them.", "structure": {"cell": {"a": 5.466, "c": 13.326}, "sites": [["Y", "3a", 0, 0, 0], ["Bi", "3a", 0, 0, 0.5001], ["Cr", "3a", 0, 0, 0.2287], ["Cr", "3a", 0, 0, 0.7293], ["O", "9b", 0.0823, 0.7335, 0.3036], ["O", "9b", 0.098, 0.3455, 0.8051]], "relaxed_in": "r²SCAN+U (U = 1 eV on Cr)", "starting_structure": "a calculated one from the Alexandria database"}, "values": {"anisotropy_constant_MJ_per_m3": 0.13, "anisotropy_energy_meV_per_magnetic_atom": 0.046, "easy_axis": "c", "direction_is_clear_of_the_known_error": false, "orbital_moments_μB": {"spins along c": {"Cr1": -0.027, "Cr2": -0.025}, "spins along a": {"Cr1": -0.026, "Cr2": -0.024}}}, "ground_state": {"method": "r²SCAN+U", "program": "dft", "energy_above_hull_meV_per_atom": 49, "magnetic_order": "ferrimagnetic"}, "notes_on_the_results": {"notes": ["In the calculated order, spins are opposed in all of the Cr1–Cr2 pairs at 3.86 Å and in none of the Cr1–Cr1 pairs at 5.45 Å. An element's sites are numbered as they come in the structure. The real crystal's pattern can be another.", "Spin–orbit coupling is added to the collinear state by second variation. In r²SCAN the spin moments within atomic spheres are Cr1 2.35, Cr2 −2.34 μB. This calculation leaves out the U, so its moments and gap differ from the ground state's. Without spin–orbit coupling, and on a rough k-mesh, the gap is about 2.4 eV.", "The easy axis comes out as c. Spins at right angles to it, along a, cost 0.046 meV per magnetic atom more, so K = 0.129 MJ/m³. K is less than semilocal functionals usually miss by in an insulator, so which direction is easier isn't settled.", "In meV per magnetic atom, the energy along a less that along c is made of +0.047 from spin–orbit coupling in second variation and +0.000 from the dipolar fields between the atoms (without a sample's shape). Half the change in each element's spin–orbit energy is Y +0.001, Bi +0.053, Cr +0.000, O −0.001. That splits what two elements cause together equally between them, and would add up to the first part if second order were exact.", "Orbital moments are means over a site's atoms, projected on orthogonalised (Löwdin) atomic orbitals, in second variation, and positive where parallel to the atom's spin.", "The dipolar part is summed over the spin density of the run without spin–orbit coupling. It leaves out each atom's field on itself, taking an atom to be all the points that lie nearest to it. With touching spheres as the atoms, it would be +0.001 meV per magnetic atom, in place of +0.000.", "In its projected form, r²SCAN sees the spin density only along the direction that is being tested, so a tilt of the spins away from that direction has no exchange field. Symmetry lets the spins cant when they lie along some of these directions. The projected form leaves out the energy of that canting, which can exceed the whole anisotropy, and reverse its sign. Second variation in the multicollinear form, which includes canting but can also give an ion a false anisotropy, above all one of spin ½, would make the whole energy along a less that along c +0.022 meV per magnetic atom, in place of +0.046.", "The finest k-mesh has 784 points, with a smearing of 0.05 eV. The directions are compared by their free energies at that smearing. The PAW data and the cutoff, of 594 eV, are the defaults of the DFT code.", "The remaining notes are on the crystal's structure and ground state.", "Its opposed Cr moments are equal, as in an antiferromagnet, and it counts as ferrimagnetic only because no symmetry relates their sites."]}, "run_times": {"this_property": ["r²SCAN single point (10 atoms, 98 k-points, spin-polarised): 25 s on 4 vCPUs (Intel Xeon).", "NumPy and SciPy, dipolar sum over the spin density: 9 s on 4 vCPUs (Intel Xeon).", "r²SCAN single point with force-theorem magnetic anisotropy, continued from the converged state, 3 runs (10 atoms, 98 k-points, spin-polarised): from 42 s to 2.8 min (784-point k-mesh for the non-self-consistent bands) on 4 vCPUs (Intel Xeon), summing to 5.6 min.", "Together these used 25 vCPU-minutes."]}}